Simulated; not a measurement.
{"formula": "Mg6CdZnO8", "space_group": "P4/mmm", "property": "point defect", "of": {"defect": "N on O's site", "site": ["O", "2f", 0, 0.5, 0]}, "method": {"name": "r²SCAN supercell at one k-point, searched from several starting structures in PBEsol, relaxed in VASP, given its energies by single points in our DFT code, corrected for its size, and set against HSE06's band edges", "program": "VASP 6.6.1 for the supercells' structures, with our DFT code for their energies, our DFT code for the band edges and the permittivity, and pydefect 0.10.1 for the correction", "known_error": "Twenty-four acceptors' levels were 0.26 eV from measured ones on average, and mostly too deep; formation energies were 0.5 eV off for Schottky and Frenkel pairs, nearly all in halides, and a like calculation of neutral oxygen vacancies was 0.8 eV off. All those tests but the oxygen vacancies' had VASP's energies for the supercells, and not our DFT code's. The cells weren't relaxed again in our DFT code, which would usually change the energies only slightly. A capture's relaxation and emission peak are more sensitive to that."}, "notes": ["The remaining notes are on the crystal's structure and ground state.", "The gap of an oxide of Zn, Cd, In or tetravalent Sn in r²SCAN is often half the real one."], "caution": "Some of these results are doubtful; see the notes after them.", "structure": {"cell": {"a": 4.32, "c": 8.57}, "sites": [["Mg", "1a", 0, 0, 0], ["Mg", "1b", 0, 0, 0.5], ["Mg", "4i", 0, 0.5, 0.2565], ["Cd", "1c", 0.5, 0.5, 0], ["Zn", "1d", 0.5, 0.5, 0.5], ["O", "2e", 0, 0.5, 0.5], ["O", "2f", 0, 0.5, 0], ["O", "2g", 0, 0, 0.25], ["O", "2h", 0.5, 0.5, 0.2651]], "relaxed_in": "r²SCAN", "starting_structure": "a calculated one from the Materials Project"}, "values": {"host_band_gap_eV": 2.96, "stable_charges": [0, -1], "transition_levels": [{"charges": "0/-1", "above_valence_band_eV": 1.14, "below_conduction_band_eV": 1.82}], "formation_energy_with_fermi_level_at_valence_band_top_eV": {"0": 3.38, "-1": 4.52}, "formation_energy_with_fermi_level_in_mid_gap_eV": 3.04, "growth_for_these_energies": {"favours_the_defect": "most", "chemical_potentials_from_elements_at_0_K_eV": {"N": -1.03, "O": -2.51}, "in_equilibrium_with": ["the phases into which the crystal would decompose, in its place", "elemental Cd", "N₂ gas at 1000 K and 1 bar", "solid CdO from the Materials Project"]}, "unpaired_electrons": {"0": 1, "-1": 0}, "capture_of_a_carrier": {"charge_before": 0, "captures": "electron", "zero_phonon_line_eV": 1.82, "relaxation_energy_eV": 0.68, "mean_phonon_energy_meV": 71, "huang_rhys_factor": null, "classical_barrier_to_nonradiative_capture_eV": null, "emission_peak_if_radiative_eV": 1.14, "emission_width_at_300_K_eV": 0.55}}, "ground_state": {"method": "r²SCAN", "program": "our DFT code", "energy_above_hull_meV_per_atom": 79, "magnetic_order": "none"}, "notes_on_the_results": {"notes": ["Charges from +1 to −1 were calculated, in a supercell of 80 atoms whose images lie 9.6 Å apart. There, at one mean-value k-point, away from Γ, VASP relaxed nine defect structures with PBEsol, and then, with r²SCAN, the best at each charge that the defect held. A relaxation stops, often at its first step in the second functional, once it is predicted to gain under 4 meV more in the first or 8 meV in the second, and that gain is counted. One that runs out of steps may have up to 50 meV left. The size correction (after Kumagai and Oba) uses a static permittivity of 12.9 to 15.3 by axis. Of three sites it is on the one that is lowest at a charge of −1, by 0.03 and 0.13 eV in PBEsol. Its other charges were started only there, and on another site its levels may differ. Of the four sites that O has, only three were calculated.", "Aligned by the mean electrostatic potential, HSE06's valence-band top lies 0.78 eV below r²SCAN's, and its conduction-band bottom 0.14 eV above r²SCAN's, whose gap is 2.04 eV with the supercell's settings. Unless it is said below, a deep level stays put while those edges move, so its depth changes by that edge's shift.", "The formation energies and levels are from single points in our DFT code with r²SCAN, at the same k-point, on the structures that VASP relaxed: the perfect cell's and the defect's at charges of +1, 0 and −1, and also as the trapped hole distorts it. The elements' energies are our DFT code's too, as the chemical potentials are. The structures, the spins, the orbitals that decide which states count and the relaxation that follows a capture are VASP's. So are r²SCAN's own gap and band edges above.", "At a charge of −1, it has 2 Cd at 2.10 Å and 4 Mg at 2.12 to 2.15 Å, where O had 4 Mg at 2.16 to 2.20 Å and 2 Cd at 2.16 Å. At a charge of 0, with one unpaired electron and 33% of the atoms' spin on one N, it has 2 Cd at 2.14 Å and 4 Mg at 2.16 to 2.19 Å, where O had 4 Mg at 2.16 to 2.20 Å and 2 Cd at 2.16 Å.", "These energies put the crystal 79 meV per atom above its competing phases of other formulas, so it is taken as level with them, which narrows the chemical potentials' range or fixes them.", "At a charge of 0 the defect can capture an electron from the conduction-band bottom, which frees 1.82 eV. The atoms then move, by 0.9 amu^½ Å in mass-weighted distance, and give 0.68 eV to phonons, so the emission peaks at 1.14 eV. Of that relaxation, 0.41 eV is the correction for the cell's size, mostly for the ions' polarisation beyond it. The motion and its forces are only those within the cell. By the forces that set off that motion, the phonons' mean energy is 71 meV. That makes the band 0.52 eV wide at half its height in the cold, and 0.55 eV at 300 K. The classical barrier to capture and the Huang–Rhys factor are too sensitive to the small forces that were left on the initial structure to be given. Any error in HSE06's gap passes into these energies. Stiff modes rule the phonons' mean energy, so a Huang–Rhys factor made from it would be a lower bound. In our tests in GaN, this method's emission peaks were 0.15 to 0.9 eV too low.", "These numbers aren't settled, and are only for information. With the Fermi level at the valence-band top, the formation energy came out at 4.72 eV at a charge of +1.", "N₂ and O₂ are taken as no richer than at 1000 K and 1 bar, and all else is at 0 K. No growth is in equilibrium with so unstable a crystal. Its own atoms' chemical potentials are on average 0.08 eV higher than those that are used, and one element's may be many times that, which would shift the formation energies, but not the levels.", "Only the nearest neighbours are listed, so longer bonds may be left out. HSE06 often makes so wide a gap too narrow, by a few tenths of an eV or, in the widest, by over 2 eV, so levels may lie further from one edge or both than is given, and one just inside the true gap may be missed. The edges' error also passes into the formation energies of charged states, and of those with a shallow or localised carrier.", "Another form of this crystal is 1 meV per atom lower, so this one may be unstable to a distortion that this supercell can't hold."]}, "run_times": {"this_property": ["Our DFT code, r²SCAN single point (16 atoms, 64 k-points): 8 s on 4 vCPUs (Intel Xeon).", "Our DFT code, HSE06 single point (16 atoms, 64 k-points): 21 s on 16 vCPUs (Intel Xeon).", "Our DFT code, r²SCAN single point with band energies (16 atoms, 128 k-points, bands at 4 k-points): 10 s on 4 vCPUs (Intel Xeon).", "Our DFT code, r²SCAN DFPT Γ-point phonons, permittivity and Born charges with their ground state (16 atoms, 64 k-points, further k-points of its own for the field's response): 37 s on 16 vCPUs (AMD EPYC).", "pydefect, finite-size charge corrections, 17 runs: 2 to 4 s each on 4 vCPUs (AMD EPYC), summing to 44 s.", "Our DFT code, r²SCAN single point, 5 runs (80 atoms, 1 k-point): from 6 s to 77 s (spin-polarised) on 4 vCPUs (Intel Xeon), summing to 3.4 min.", "Our DFT code, r²SCAN single point with band energies (16 atoms, 128 k-points, bands at 15 k-points): 20 s on 4 vCPUs (Intel Xeon).", "Its runs, timed or not, include those on the perfect crystal, and any on an element, but not those behind its hull of competing phases."]}}